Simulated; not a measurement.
{"formula": "BiGaGeO5", "space_group": "C2/c", "property": "phonon spectrum", "method": {"name": "harmonic phonons by finite displacements in r²SCAN", "program": "Our DFT code for the forces and phonopy 4.13 for the interpolation, with our own scripts for the force constants and sums", "known_error": "In our tests of r²SCAN, 11 of 136 crystals with a measured structure had an imaginary mode, and in 7 crystals whose lowest mode was at 20i to 73i cm⁻¹, VASP's lay within 9 cm⁻¹ of it."}, "notes": ["The LO–TO splitting is from Born charges and ε∞ found by perturbation theory in our DFT code with r²SCAN.", "The optical frequencies at Γ are without the shift of the longitudinal modes.", "The zone's boundary is listed only where a wave doubles the cell.", "A negative frequency is an imaginary one.", "Wavevectors q are in the reciprocal axes of the conventional cell. After ≡ comes the shortest equivalent one.", "The vibrations are calculated without spin–orbit coupling, which can shift them with such heavy atoms.", "The remaining notes are on the crystal's structure and ground state.", "With spin–orbit coupling a gap in r²SCAN is usually too narrow, so it needn't be nearer the real one than the gap without."], "caution": "Some of these results are doubtful; see the notes after them.", "values": {"has_imaginary_modes": true, "most_imaginary_frequency_cm-1": -45, "most_imaginary_at": "q = (0, 1/2, 0)", "highest_frequency_cm-1": 813, "optical_frequencies_at_gamma_cm-1": [10, 32, 80, 82, 97, 102, 105, 135, 158, 174, 187, 192, 209, 213, 220, 235, 237, 260, 268, 274, 277, 281, 311, 326, 343, 364, 369, 390, 393, 393, 412, 415, 441, 542, 555, 617, 656, 696, 706, 713, 726, 770, 787, 788, 807], "highest_longitudinal_frequency_at_gamma_cm-1": 808, "frequencies_at_zone_boundary_cm-1": {"q = (1/2, 1/2, 1/2)": [25, 44, 51, 86, 102, 103, 105, 122, 122, 132, 158, 176, 181, 195, 212, 213, 216, 217, 223, 228, 237, 257, 272, 286, 287, 295, 310, 323, 359, 363, 391, 400, 407, 412, 452, 473, 547, 567, 646, 676, 694, 715, 720, 754, 769, 778, 803, 812], "q = (1, 0, 0) ≡ (0, 1, 0)": [29, 32, 50, 64, 78, 96, 117, 119, 134, 157, 164, 170, 181, 186, 188, 189, 201, 213, 245, 252, 253, 259, 278, 288, 295, 296, 335, 348, 358, 378, 384, 388, 399, 418, 422, 452, 565, 578, 608, 659, 709, 742, 744, 744, 763, 785, 797, 798], "q = (1/2, 1/2, 0)": [34, 55, 58, 76, 77, 85, 118, 120, 132, 140, 156, 158, 178, 183, 198, 204, 207, 212, 231, 231, 253, 256, 270, 284, 287, 309, 321, 343, 365, 373, 380, 395, 401, 420, 457, 458, 542, 577, 631, 676, 691, 711, 746, 748, 759, 787, 793, 813], "q = (0, 0, 1/2)": [46, 46, 69, 69, 90, 90, 98, 98, 142, 142, 164, 164, 180, 180, 206, 206, 221, 221, 256, 256, 263, 263, 286, 286, 296, 296, 323, 323, 351, 351, 393, 393, 410, 410, 455, 455, 547, 547, 673, 673, 691, 691, 715, 715, 790, 790, 807, 807], "q = (1, 0, 1/2) ≡ (0, 1, 1/2)": [53, 53, 64, 64, 91, 91, 140, 140, 145, 145, 168, 168, 172, 172, 188, 188, 217, 217, 245, 245, 256, 256, 274, 274, 322, 322, 330, 330, 346, 346, 397, 397, 404, 404, 441, 441, 556, 556, 654, 654, 703, 703, 749, 749, 772, 772, 807, 807]}, "dispersion_cm-1": {"(ζ, 0, 0)": {"ζ = 0": [0, 0, 0, 32, 44, 82, 97, 102, 105, 116, 135, 158, 175, 187, 202, 209, 213, 230, 235, 250, 262, 274, 277, 281, 311, 326, 328, 343, 369, 385, 390, 393, 412, 415, 441, 477, 542, 555, 617, 674, 696, 706, 713, 744, 787, 788, 803, 807], "ζ = 1/2*": [39, 53, 58, 73, 75, 97, 111, 125, 140, 140, 158, 170, 173, 175, 187, 195, 217, 220, 228, 230, 250, 260, 268, 289, 302, 312, 318, 332, 368, 371, 391, 396, 398, 411, 440, 470, 552, 565, 630, 679, 696, 710, 738, 748, 767, 781, 801, 809], "ζ = 1": [29, 32, 50, 64, 78, 96, 117, 119, 134, 157, 164, 170, 181, 186, 188, 189, 201, 213, 245, 252, 253, 259, 278, 288, 295, 296, 335, 348, 358, 378, 384, 388, 399, 418, 422, 452, 565, 578, 608, 659, 709, 742, 744, 744, 763, 785, 797, 798]}, "(0, ζ, 0)": {"ζ = 0": [0, 0, 0, 10, 32, 80, 82, 97, 105, 123, 135, 158, 174, 192, 196, 209, 220, 235, 237, 260, 268, 271, 274, 277, 281, 326, 337, 356, 364, 369, 390, 393, 412, 415, 435, 443, 542, 617, 620, 656, 696, 713, 726, 749, 770, 787, 798, 807], "ζ = 5/12*": [-47, 16, 40, 52, 73, 80, 91, 107, 126, 134, 139, 166, 167, 180, 188, 210, 229, 230, 233, 253, 256, 265, 278, 280, 293, 305, 340, 356, 357, 372, 387, 396, 403, 416, 428, 458, 542, 611, 614, 657, 700, 724, 732, 746, 767, 786, 799, 804], "ζ = 1/2": [-45, 22, 45, 53, 81, 85, 98, 108, 134, 141, 142, 166, 169, 181, 186, 205, 222, 229, 235, 250, 252, 265, 277, 282, 296, 300, 337, 355, 362, 373, 388, 398, 401, 415, 429, 458, 543, 606, 612, 658, 701, 729, 734, 746, 766, 785, 799, 802], "ζ = 1": [29, 32, 50, 64, 78, 96, 117, 119, 134, 157, 164, 170, 181, 186, 188, 189, 201, 213, 245, 252, 253, 259, 278, 288, 295, 296, 335, 348, 358, 378, 384, 388, 399, 418, 422, 452, 565, 578, 608, 659, 709, 742, 744, 744, 763, 785, 797, 798]}, "(0, 0, ζ)": {"ζ = 0": [0, 0, 0, 32, 76, 82, 97, 102, 105, 113, 135, 158, 175, 187, 209, 209, 213, 220, 235, 248, 263, 274, 277, 281, 302, 311, 326, 343, 369, 380, 390, 393, 412, 415, 441, 459, 542, 555, 617, 681, 696, 706, 713, 744, 787, 788, 800, 807], "ζ = 1/12*": [-9, 13, 24, 37, 76, 84, 101, 103, 104, 114, 136, 158, 176, 186, 208, 209, 213, 220, 236, 248, 263, 273, 277, 282, 302, 311, 325, 342, 367, 382, 386, 394, 412, 414, 442, 459, 542, 554, 619, 681, 695, 706, 712, 742, 788, 788, 800, 807], "ζ = 1/4*": [21, 35, 50, 63, 80, 92, 98, 99, 122, 136, 140, 159, 179, 183, 206, 207, 215, 222, 243, 249, 262, 272, 282, 286, 301, 304, 322, 331, 356, 372, 389, 394, 410, 413, 447, 459, 543, 552, 635, 684, 694, 705, 708, 730, 788, 791, 802, 808], "ζ = 1/2": [46, 46, 69, 69, 90, 90, 98, 98, 142, 142, 164, 164, 180, 180, 206, 206, 221, 221, 256, 256, 263, 263, 286, 286, 296, 296, 323, 323, 351, 351, 393, 393, 410, 410, 455, 455, 547, 547, 673, 673, 691, 691, 715, 715, 790, 790, 807, 807]}}, "density_of_states": {"bin_width_cm-1": 50, "percent_of_modes": [4, 8, 8, 10, 11, 10, 6, 8, 6, 3, 1, 3, 2, 4, 6, 6, 3], "percent_imaginary": 0.1}, "mean_frequency_cm-1": null, "zero_point_energy_meV_per_atom": null, "vibrational_entropy_J_per_K_mol_atoms": null, "isochoric_heat_capacity_J_per_K_mol_atoms": null}, "structure": {"cell": {"a": 6.681, "b": 9.073, "c": 6.985, "beta": 112.54}, "sites": [["Bi", "4e", 0, 0.3136, 0.25], ["Ga", "4a", 0, 0, 0], ["Ge", "4e", 0, 0.6758, 0.25], ["O", "4e", 0, 0.076, 0.25], ["O", "8f", 0.1097, 0.2107, 0.6069], ["O", "8f", 0.192, 0.4332, 0.9364]], "relaxed_in": "r²SCAN", "starting_structure": "a calculated one from the Alexandria database"}, "ground_state": {"method": "r²SCAN", "program": "our DFT code", "energy_above_hull_meV_per_atom": 39, "magnetic_order": "none"}, "notes_on_the_results": {"notes": ["The force constants are from frozen waves at 6 distinct wavevectors, on a superlattice that is at least 11 Å across. One more wave was calculated, where the interpolation was imaginary.", "There are imaginary modes at 1 of the 7 wavevectors that were calculated. The lowest calculated mode is 45i cm⁻¹ at q = (0, 1/2, 0). It has 42% of its kinetic energy on O, 34% on Bi and 16% on Ga. O moves furthest. So the crystal would distort at 0 K, unless zero-point motion prevents it. Heat can make such a structure stable, which harmonic phonons can't show.", "The sums over the modes don't count as values, since they need every mode to be real. With every imaginary mode, which is 0.1% of all, taken as a real one of the same size, the sums over the zone give a mean frequency of 352 cm⁻¹, a zero-point energy of 65.5 meV per atom, and at 298 K an entropy of 22.0 and a heat capacity of 19.1 J/(K·mol of atoms). The lowest gap in the spectrum runs from 480 to 541 cm⁻¹.", "The dispersion's lines are in the reciprocal axes of the conventional cell, and run from Γ up to the wave that doubles the primitive cell. A point with * is interpolated, which is least sure for the lowest branches, and can make a real mode imaginary. At ζ = 0 the longitudinal modes have their shift for that direction. A mode with * that lies below the lowest calculated one may be the interpolation's own error. Here the interpolation may well make the lowest modes too soft.", "The remaining notes are on the crystal's structure and ground state.", "Without spin–orbit coupling, a wide gap in r²SCAN of an oxide of Bi is typically within about 10% of the measured edge of absorption."]}, "run_times": {"this_property": ["Our DFT code, r²SCAN single point, 2 runs (16 atoms): 19 s (128 k-points) and 25 s (80 k-points) on 4 vCPUs (AMD EPYC).", "Our DFT code, r²SCAN single point, 136 runs: from 9 s (16 atoms, 128 k-points) to 2.0 min (64 atoms, 20 k-points) on 16 vCPUs, summing to 53 min.", "Our DFT code, r²SCAN DFPT permittivity and Born charges with their ground state (16 atoms, 48 k-points, further k-points of its own for the field's response): 17 s on 16 vCPUs (AMD EPYC).", "phonopy, phonon spectrum and thermal properties from given force constants (16 atoms): 4 s on 4 vCPUs (AMD EPYC).", "phonopy, phonon density of states from given force constants (16 atoms): 3 s on 4 vCPUs (AMD EPYC).", "phonopy, phonon dispersion from given force constants (16 atoms): 2 s on 4 vCPUs (AMD EPYC).", "Together these used 14 vCPU-hours."]}}